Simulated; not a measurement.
{"formula": "Cu2CoSnS4", "space_group": "I-42m", "property": "the band gap in LAK, TASK, mTASK or HLE17, semilocal stand-ins for a hybrid", "method": {"name": "a meta-GGA made for gaps, starting from the crystal as relaxed in r²SCAN", "program": "VASP 6.6.1", "settings": {"functional": "mTASK"}, "run_in": "mTASK", "in_general": "Each meta-GGA is self-consistent on the ground state's structure and magnetic order, without spin–orbit coupling. In our tests against measured gaps, mean errors for s–p semiconductors and wide-gap insulators were: TASK +0.1 and −0.5 eV, mTASK +0.4 and +0.5, LAK −0.2 and −2.4, HLE17 −0.3 and −1.7, and r²SCAN −0.6 and −2.5. All were low for oxides with empty d shells, and TASK averaged −0.7 in oxides and fluorides. VASP gives the levels, and our own scripts find the band edges. Any check in GPAW calls Libxc through a wrapper of our own for LAK and HLE17, and makes some of its PAW files afresh."}, "structure": {"cell": {"a": 5.382, "c": 10.712}, "sites": [["Cu", "4d", 0, 0.5, 0.25], ["Co", "2a", 0, 0, 0], ["Sn", "2b", 0, 0, 0.5], ["S", "8i", 0.2369, 0.2369, 0.1315]], "relaxed_in": "r²SCAN", "starting_structure": "a measured one from the Crystallography Open Database"}, "values": {"band_gap_in_mTASK_in_eV": 1.0, "excess_of_the_least_direct_gap_over_the_band_gap_in_mTASK_in_eV": 0.12}, "notes_on_the_results": {"notes": ["Band gap in mTASK, by VASP, on the structure and in the magnetic order that r²SCAN gave: 1.00 eV, indirect. The least direct gap is 1.12 eV. That is in the zone of the magnetic cell, which is twice as large as the crystal's primitive cell and folds its bands.", "Band gap in r²SCAN itself, by our DFT code in the ground state: 0.69 eV, indirect.", "Moments within atomic spheres in mTASK: Co 2.44 μB (r²SCAN has 2.25)."]}, "run_times": {"this_calculation": ["VASP, mTASK ground state and band-edge search, including its r²SCAN start (16 atoms, 64 k-points, spin-polarised): 44 min on 16 vCPUs (Intel Xeon)."]}}